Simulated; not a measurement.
{"series": "On ScF₃(100) at its fivefold site, one Sc atom takes one C₂H₅ after another", "what_changes": "their number", "about": "These values are gathered from the members' own records, and the series may have further members that aren't given here. A pair of members is compared in the methods that have both. The methods disagree on it if two put it in opposite orders, each by more than any stated margin, and it's otherwise too close to tell if one is within that margin. Signs are counted likewise. A percentage is null where the mean size is within the margin. Agreement between methods doesn't show that they're right.", "quantities": [{"quantity": "the energy to take up the last ligand from its acid, in eV", "methods_and_checks": ["A model of a step in thermal atomic layer etching. Materials and reagents are varied systematically, so this pair needn't be a known or workable etch. Each value is the energy of its equation's right side less the left, so a large positive one is a very unfavourable step. What isn't in square brackets is a gas. Each gas is the one written molecule, though some would condense or form dimers, as those of Al and Ga do strongly. Plane-wave PAW DFT, with no zero-point terms. Learned potentials proposed the structures, r²SCAN+rVV10 converged them, and any other method is a single point on those. RPBE has no dispersion term, so can put a state that dispersion binds, as it does a large adsorbed molecule, far too high. This sort missed our check against the temperatures at which chlorosilanes and TiCl₄ begin to etch fluoride powders, which tests only an order. Over 17 cases, the energy of an atom's whole removal from one flat face in r²SCAN+rVV10 put 28 of 38 like pairs (74%) in the measured order, where the mark was 75% and chance gives 50%. Those cases rest on seven slabs, and no other ligand or sort of surface was tested. With two or more ligands on the atom, one search alone can miss a far lower form. "], "members": [{"member": "1", "note": "[surface] + C₂H₆ → [Sc with 1 C₂H₅] + HF. Its own record lists a doubt.", "r²SCAN+rVV10": 2.65, "HSE06-D3(BJ)": 2.84, "rev-vdW-DF2": 2.78, "RPBE": 3.55, "ωB97M-V": 2.67}, {"member": "2", "note": "[Sc with 1 C₂H₅] + C₂H₆ → [Sc with 2 C₂H₅] + HF. With 2 C₂H₅, a form with a ligand on a neighbouring atom may lie lower. Its own record lists a doubt.", "r²SCAN+rVV10": 2.72, "HSE06-D3(BJ)": 2.64, "rev-vdW-DF2": 2.66, "RPBE": 3.03, "ωB97M-V": 2.75}, {"member": "3", "note": "[Sc with 2 C₂H₅] + C₂H₆ → [Sc with 3 C₂H₅] + HF. With 2 C₂H₅, a form with a ligand on a neighbouring atom may lie lower. With 3 C₂H₅, a form with a ligand on a neighbouring atom may lie lower. Its own record lists a doubt.", "r²SCAN+rVV10": 3.17, "HSE06-D3(BJ)": 3.18, "rev-vdW-DF2": 3.18, "RPBE": 3.77, "ωB97M-V": 3.2}], "agreement": {"margin": 0.03, "all methods but RPBE": {"on_each_member's_sign": {"agree": 3, "disagree": 0}, "on_each_pair's_order": {"agree": 2, "disagree": 1}}, "all methods": {"on_each_member's_sign": {"agree": 3, "disagree": 0}, "on_each_pair's_order": {"agree": 2, "disagree": 1}}, "HSE06-D3(BJ) against r²SCAN+rVV10": {"on_each_member's_sign": {"agree": 3, "disagree": 0}, "on_each_pair's_order": {"agree": 2, "disagree": 1}, "mean_difference": 0.04, "mean_absolute_difference_as_percent_of_the_mean_size": 3.3, "mean_absolute_difference_in_changes_between_members_as_percent_of_their_mean_size": 51.9}, "rev-vdW-DF2 against r²SCAN+rVV10": {"on_each_member's_sign": {"agree": 3, "disagree": 0}, "on_each_pair's_order": {"agree": 2, "disagree": 1}, "mean_difference": 0.0267, "mean_absolute_difference_as_percent_of_the_mean_size": 2.3, "mean_absolute_difference_in_changes_between_members_as_percent_of_their_mean_size": 36.5}, "ωB97M-V against r²SCAN+rVV10": {"on_each_member's_sign": {"agree": 3, "disagree": 0}, "on_each_pair's_order": {"agree": 3, "disagree": 0}, "mean_difference": 0.0267, "mean_absolute_difference_as_percent_of_the_mean_size": 0.9, "mean_absolute_difference_in_changes_between_members_as_percent_of_their_mean_size": 1.9}, "RPBE against r²SCAN+rVV10": {"on_each_member's_sign": {"agree": 3, "disagree": 0}, "on_each_pair's_order": {"agree": 2, "disagree": 1}, "mean_difference": 0.603, "mean_absolute_difference_as_percent_of_the_mean_size": 21.2, "mean_absolute_difference_in_changes_between_members_as_percent_of_their_mean_size": 113.5}}}, {"quantity": "the energy for the atom to leave with its ligands, in eV", "methods_and_checks": ["A model of a step in thermal atomic layer etching. Materials and reagents are varied systematically, so this pair needn't be a known or workable etch. Each value is the energy of its equation's right side less the left, so a large positive one is a very unfavourable step. What isn't in square brackets is a gas. Each gas is the one written molecule, though some would condense or form dimers, as those of Al and Ga do strongly. Plane-wave PAW DFT, with no zero-point terms. Learned potentials proposed the structures, r²SCAN+rVV10 converged them, and any other method is a single point on those. RPBE has no dispersion term, so can put a state that dispersion binds, as it does a large adsorbed molecule, far too high. This sort missed our check against the temperatures at which chlorosilanes and TiCl₄ begin to etch fluoride powders, which tests only an order. Over 17 cases, the energy of an atom's whole removal from one flat face in r²SCAN+rVV10 put 28 of 38 like pairs (74%) in the measured order, where the mark was 75% and chance gives 50%. Those cases rest on seven slabs, and no other ligand or sort of surface was tested. With two or more ligands on the atom, one search alone can miss a far lower form. "], "members": [{"member": "1", "note": "[Sc with 1 C₂H₅] → [vacancy] + ScF₂(C₂H₅). In r²SCAN+rVV10 the vacancy can heal by 0.5 eV. Its own record lists a doubt.", "r²SCAN+rVV10": 4.96, "HSE06-D3(BJ)": 5.18, "rev-vdW-DF2": 4.53, "RPBE": 3.6, "ωB97M-V": 4.98}, {"member": "2", "note": "[Sc with 2 C₂H₅] → [vacancy] + ScF(C₂H₅)₂. With 2 C₂H₅, a form with a ligand on a neighbouring atom may lie lower. In r²SCAN+rVV10 the vacancy can heal by 0.5 eV. Its own record lists a doubt.", "r²SCAN+rVV10": 4.92, "HSE06-D3(BJ)": 5.15, "rev-vdW-DF2": 4.51, "RPBE": 3.29, "ωB97M-V": 4.92}, {"member": "3", "note": "[Sc with 3 C₂H₅] → [vacancy] + Sc(C₂H₅)₃. With 3 C₂H₅, a form with a ligand on a neighbouring atom may lie lower. In r²SCAN+rVV10 the vacancy can heal by 0.5 eV. Its own record lists a doubt.", "r²SCAN+rVV10": 4.49, "HSE06-D3(BJ)": 4.63, "rev-vdW-DF2": 4.03, "RPBE": 2.35, "ωB97M-V": 4.44}], "agreement": {"margin": 0.03, "all methods but RPBE": {"on_each_member's_sign": {"agree": 3, "disagree": 0}, "on_each_pair's_order": {"agree": 2, "disagree": 0, "too_close_to_tell": 1}}, "all methods": {"on_each_member's_sign": {"agree": 3, "disagree": 0}, "on_each_pair's_order": {"agree": 2, "disagree": 0, "too_close_to_tell": 1}}, "HSE06-D3(BJ) against r²SCAN+rVV10": {"on_each_member's_sign": {"agree": 3, "disagree": 0}, "on_each_pair's_order": {"agree": 2, "disagree": 0, "too_close_to_tell": 1}, "mean_difference": 0.197, "mean_absolute_difference_as_percent_of_the_mean_size": 4.1, "mean_absolute_difference_in_changes_between_members_as_percent_of_their_mean_size": 19.1}, "rev-vdW-DF2 against r²SCAN+rVV10": {"on_each_member's_sign": {"agree": 3, "disagree": 0}, "on_each_pair's_order": {"agree": 2, "disagree": 0, "too_close_to_tell": 1}, "mean_difference": -0.433, "mean_absolute_difference_as_percent_of_the_mean_size": 9.0, "mean_absolute_difference_in_changes_between_members_as_percent_of_their_mean_size": 10.6}, "ωB97M-V against r²SCAN+rVV10": {"on_each_member's_sign": {"agree": 3, "disagree": 0}, "on_each_pair's_order": {"agree": 3, "disagree": 0}, "mean_difference": -0.01, "mean_absolute_difference_as_percent_of_the_mean_size": 0.5, "mean_absolute_difference_in_changes_between_members_as_percent_of_their_mean_size": 14.9}, "RPBE against r²SCAN+rVV10": {"on_each_member's_sign": {"agree": 3, "disagree": 0}, "on_each_pair's_order": {"agree": 3, "disagree": 0}, "mean_difference": -1.71, "mean_absolute_difference_as_percent_of_the_mean_size": 35.7, "mean_absolute_difference_in_changes_between_members_as_percent_of_their_mean_size": 166.0}}}, {"quantity": "the energy of the whole removal from this site, in eV", "methods_and_checks": ["A model of a step in thermal atomic layer etching. Materials and reagents are varied systematically, so this pair needn't be a known or workable etch. Each value is the energy of its equation's right side less the left, so a large positive one is a very unfavourable step. What isn't in square brackets is a gas. Each gas is the one written molecule, though some would condense or form dimers, as those of Al and Ga do strongly. Plane-wave PAW DFT, with no zero-point terms. Learned potentials proposed the structures, r²SCAN+rVV10 converged them, and any other method is a single point on those. RPBE has no dispersion term, so can put a state that dispersion binds, as it does a large adsorbed molecule, far too high. This sort missed our check against the temperatures at which chlorosilanes and TiCl₄ begin to etch fluoride powders, which tests only an order. Over 17 cases, the energy of an atom's whole removal from one flat face in r²SCAN+rVV10 put 28 of 38 like pairs (74%) in the measured order, where the mark was 75% and chance gives 50%. Those cases rest on seven slabs, and no other ligand or sort of surface was tested. With two or more ligands on the atom, one search alone can miss a far lower form. "], "members": [{"member": "1", "note": "[surface] + C₂H₆ → [vacancy] + ScF₂(C₂H₅) + HF. In r²SCAN+rVV10 the vacancy can heal by 0.5 eV. Its own record lists a doubt.", "r²SCAN+rVV10": 7.61, "HSE06-D3(BJ)": 8.02, "rev-vdW-DF2": 7.31, "RPBE": 7.15, "ωB97M-V": 7.65}, {"member": "2", "note": "[surface] + 2 C₂H₆ → [vacancy] + ScF(C₂H₅)₂ + 2 HF. In r²SCAN+rVV10 the vacancy can heal by 0.5 eV. Its own record lists a doubt.", "r²SCAN+rVV10": 10.29, "HSE06-D3(BJ)": 10.63, "rev-vdW-DF2": 9.95, "RPBE": 9.87, "ωB97M-V": 10.33}, {"member": "3", "note": "[surface] + 3 C₂H₆ → [vacancy] + Sc(C₂H₅)₃ + 3 HF. In r²SCAN+rVV10 the vacancy can heal by 0.5 eV. Its own record lists a doubt.", "r²SCAN+rVV10": 13.03, "HSE06-D3(BJ)": 13.29, "rev-vdW-DF2": 12.64, "RPBE": 12.7, "ωB97M-V": 13.06}], "agreement": {"margin": 0.03, "all methods but RPBE": {"on_each_member's_sign": {"agree": 3, "disagree": 0}, "on_each_pair's_order": {"agree": 3, "disagree": 0}}, "all methods": {"on_each_member's_sign": {"agree": 3, "disagree": 0}, "on_each_pair's_order": {"agree": 3, "disagree": 0}}, "HSE06-D3(BJ) against r²SCAN+rVV10": {"on_each_member's_sign": {"agree": 3, "disagree": 0}, "on_each_pair's_order": {"agree": 3, "disagree": 0}, "mean_difference": 0.337, "mean_absolute_difference_as_percent_of_the_mean_size": 3.3, "mean_absolute_difference_in_changes_between_members_as_percent_of_their_mean_size": 2.8}, "rev-vdW-DF2 against r²SCAN+rVV10": {"on_each_member's_sign": {"agree": 3, "disagree": 0}, "on_each_pair's_order": {"agree": 3, "disagree": 0}, "mean_difference": -0.343, "mean_absolute_difference_as_percent_of_the_mean_size": 3.3, "mean_absolute_difference_in_changes_between_members_as_percent_of_their_mean_size": 1.7}, "ωB97M-V against r²SCAN+rVV10": {"on_each_member's_sign": {"agree": 3, "disagree": 0}, "on_each_pair's_order": {"agree": 3, "disagree": 0}, "mean_difference": 0.0367, "mean_absolute_difference_as_percent_of_the_mean_size": 0.4, "mean_absolute_difference_in_changes_between_members_as_percent_of_their_mean_size": 0.2}, "RPBE against r²SCAN+rVV10": {"on_each_member's_sign": {"agree": 3, "disagree": 0}, "on_each_pair's_order": {"agree": 3, "disagree": 0}, "mean_difference": -0.403, "mean_absolute_difference_as_percent_of_the_mean_size": 3.9, "mean_absolute_difference_in_changes_between_members_as_percent_of_their_mean_size": 2.4}}}, {"quantity": "the energy of the whole removal from the bulk crystal, in eV", "methods_and_checks": ["A model of a step in thermal atomic layer etching. Materials and reagents are varied systematically, so this pair needn't be a known or workable etch. Each value is the energy of its equation's right side less the left, so a large positive one is a very unfavourable step. What isn't in square brackets is a gas. Each gas is the one written molecule, though some would condense or form dimers, as those of Al and Ga do strongly. Plane-wave PAW DFT, with no zero-point terms. Learned potentials proposed the structures, r²SCAN+rVV10 converged them, and any other method is a single point on those. RPBE has no dispersion term, so can put a state that dispersion binds, as it does a large adsorbed molecule, far too high. This sort missed our check against the temperatures at which chlorosilanes and TiCl₄ begin to etch fluoride powders, which tests only an order. Over 17 cases, the energy of an atom's whole removal from one flat face in r²SCAN+rVV10 put 28 of 38 like pairs (74%) in the measured order, where the mark was 75% and chance gives 50%. Those cases rest on seven slabs, and no other ligand or sort of surface was tested. With two or more ligands on the atom, one search alone can miss a far lower form. "], "members": [{"member": "1", "note": "[Sc's share of the crystal] + C₂H₆ → ScF₂(C₂H₅) + HF. Its own record lists a doubt.", "r²SCAN+rVV10": 6.33, "HSE06-D3(BJ)": 6.19, "rev-vdW-DF2": 5.79, "RPBE": 5.06, "ωB97M-V": 6.35}, {"member": "2", "note": "[Sc's share of the crystal] + 2 C₂H₆ → ScF(C₂H₅)₂ + 2 HF. Its own record lists a doubt.", "r²SCAN+rVV10": 9.01, "HSE06-D3(BJ)": 8.8, "rev-vdW-DF2": 8.44, "RPBE": 7.78, "ωB97M-V": 9.03}, {"member": "3", "note": "[Sc's share of the crystal] + 3 C₂H₆ → Sc(C₂H₅)₃ + 3 HF. Its own record lists a doubt.", "r²SCAN+rVV10": 11.75, "HSE06-D3(BJ)": 11.46, "rev-vdW-DF2": 11.13, "RPBE": 10.61, "ωB97M-V": 11.75}], "agreement": {"margin": 0.03, "all methods but RPBE": {"on_each_member's_sign": {"agree": 3, "disagree": 0}, "on_each_pair's_order": {"agree": 3, "disagree": 0}}, "all methods": {"on_each_member's_sign": {"agree": 3, "disagree": 0}, "on_each_pair's_order": {"agree": 3, "disagree": 0}}, "HSE06-D3(BJ) against r²SCAN+rVV10": {"on_each_member's_sign": {"agree": 3, "disagree": 0}, "on_each_pair's_order": {"agree": 3, "disagree": 0}, "mean_difference": -0.213, "mean_absolute_difference_as_percent_of_the_mean_size": 2.4, "mean_absolute_difference_in_changes_between_members_as_percent_of_their_mean_size": 2.8}, "rev-vdW-DF2 against r²SCAN+rVV10": {"on_each_member's_sign": {"agree": 3, "disagree": 0}, "on_each_pair's_order": {"agree": 3, "disagree": 0}, "mean_difference": -0.577, "mean_absolute_difference_as_percent_of_the_mean_size": 6.4, "mean_absolute_difference_in_changes_between_members_as_percent_of_their_mean_size": 1.5}, "ωB97M-V against r²SCAN+rVV10": {"on_each_member's_sign": {"agree": 3, "disagree": 0}, "on_each_pair's_order": {"agree": 3, "disagree": 0}, "mean_difference": 0.0133, "mean_absolute_difference_as_percent_of_the_mean_size": 0.1, "mean_absolute_difference_in_changes_between_members_as_percent_of_their_mean_size": 0.4}, "RPBE against r²SCAN+rVV10": {"on_each_member's_sign": {"agree": 3, "disagree": 0}, "on_each_pair's_order": {"agree": 3, "disagree": 0}, "mean_difference": -1.21, "mean_absolute_difference_as_percent_of_the_mean_size": 13.4, "mean_absolute_difference_in_changes_between_members_as_percent_of_their_mean_size": 2.4}}}, {"quantity": "the energy to take up the last ligand from another reagent, in eV", "methods_and_checks": ["A model of a step in thermal atomic layer etching. Materials and reagents are varied systematically, so this pair needn't be a known or workable etch. Each value is the energy of its equation's right side less the left, so a large positive one is a very unfavourable step. What isn't in square brackets is a gas. Each gas is the one written molecule, though some would condense or form dimers, as those of Al and Ga do strongly. Plane-wave PAW DFT, with no zero-point terms. Learned potentials proposed the structures, r²SCAN+rVV10 converged them, and any other method is a single point on those. RPBE has no dispersion term, so can put a state that dispersion binds, as it does a large adsorbed molecule, far too high. This sort missed our check against the temperatures at which chlorosilanes and TiCl₄ begin to etch fluoride powders, which tests only an order. Over 17 cases, the energy of an atom's whole removal from one flat face in r²SCAN+rVV10 put 28 of 38 like pairs (74%) in the measured order, where the mark was 75% and chance gives 50%. Those cases rest on seven slabs, and no other ligand or sort of surface was tested. With two or more ligands on the atom, one search alone can miss a far lower form. "], "members": [{"member": "1", "note": "[surface] + Zn(C₂H₅)₂ → [Sc with 1 C₂H₅] + ZnF(C₂H₅). Its own record lists a doubt.", "r²SCAN+rVV10": 1.33, "HSE06-D3(BJ)": 1.63, "rev-vdW-DF2": 1.51, "ωB97M-V": 1.4}, {"member": "2", "note": "[Sc with 1 C₂H₅] + Zn(C₂H₅)₂ → [Sc with 2 C₂H₅] + ZnF(C₂H₅). With 2 C₂H₅, a form with a ligand on a neighbouring atom may lie lower. Its own record lists a doubt.", "r²SCAN+rVV10": 1.4, "HSE06-D3(BJ)": 1.42, "rev-vdW-DF2": 1.39, "ωB97M-V": 1.49}, {"member": "3", "note": "[Sc with 2 C₂H₅] + Zn(C₂H₅)₂ → [Sc with 3 C₂H₅] + ZnF(C₂H₅). With 2 C₂H₅, a form with a ligand on a neighbouring atom may lie lower. With 3 C₂H₅, a form with a ligand on a neighbouring atom may lie lower. Its own record lists a doubt.", "r²SCAN+rVV10": 1.85, "HSE06-D3(BJ)": 1.97, "rev-vdW-DF2": 1.91, "RPBE": 2.48, "ωB97M-V": 1.94}]}, {"quantity": "the energy of the whole removal from this site by that reagent, in eV", "methods_and_checks": ["A model of a step in thermal atomic layer etching. Materials and reagents are varied systematically, so this pair needn't be a known or workable etch. Each value is the energy of its equation's right side less the left, so a large positive one is a very unfavourable step. What isn't in square brackets is a gas. Each gas is the one written molecule, though some would condense or form dimers, as those of Al and Ga do strongly. Plane-wave PAW DFT, with no zero-point terms. Learned potentials proposed the structures, r²SCAN+rVV10 converged them, and any other method is a single point on those. RPBE has no dispersion term, so can put a state that dispersion binds, as it does a large adsorbed molecule, far too high. This sort missed our check against the temperatures at which chlorosilanes and TiCl₄ begin to etch fluoride powders, which tests only an order. Over 17 cases, the energy of an atom's whole removal from one flat face in r²SCAN+rVV10 put 28 of 38 like pairs (74%) in the measured order, where the mark was 75% and chance gives 50%. Those cases rest on seven slabs, and no other ligand or sort of surface was tested. With two or more ligands on the atom, one search alone can miss a far lower form. "], "members": [{"member": "1", "note": "[surface] + Zn(C₂H₅)₂ → [vacancy] + ScF₂(C₂H₅) + ZnF(C₂H₅). In r²SCAN+rVV10 the vacancy can heal by 0.5 eV. Its own record lists a doubt.", "r²SCAN+rVV10": 6.29, "HSE06-D3(BJ)": 6.81, "rev-vdW-DF2": 6.04, "RPBE": 5.87, "ωB97M-V": 6.39}, {"member": "2", "note": "[surface] + 2 Zn(C₂H₅)₂ → [vacancy] + ScF(C₂H₅)₂ + 2 ZnF(C₂H₅). In r²SCAN+rVV10 the vacancy can heal by 0.5 eV. Its own record lists a doubt.", "r²SCAN+rVV10": 7.65, "HSE06-D3(BJ)": 8.19, "rev-vdW-DF2": 7.41, "RPBE": 7.31, "ωB97M-V": 7.81}, {"member": "3", "note": "[surface] + 3 Zn(C₂H₅)₂ → [vacancy] + Sc(C₂H₅)₃ + 3 ZnF(C₂H₅). In r²SCAN+rVV10 the vacancy can heal by 0.5 eV. Its own record lists a doubt.", "r²SCAN+rVV10": 9.07, "HSE06-D3(BJ)": 9.64, "rev-vdW-DF2": 8.84, "RPBE": 8.85, "ωB97M-V": 9.27}], "agreement": {"margin": 0.03, "all methods but RPBE": {"on_each_member's_sign": {"agree": 3, "disagree": 0}, "on_each_pair's_order": {"agree": 3, "disagree": 0}}, "all methods": {"on_each_member's_sign": {"agree": 3, "disagree": 0}, "on_each_pair's_order": {"agree": 3, "disagree": 0}}, "HSE06-D3(BJ) against r²SCAN+rVV10": {"on_each_member's_sign": {"agree": 3, "disagree": 0}, "on_each_pair's_order": {"agree": 3, "disagree": 0}, "mean_difference": 0.543, "mean_absolute_difference_as_percent_of_the_mean_size": 7.1, "mean_absolute_difference_in_changes_between_members_as_percent_of_their_mean_size": 1.8}, "rev-vdW-DF2 against r²SCAN+rVV10": {"on_each_member's_sign": {"agree": 3, "disagree": 0}, "on_each_pair's_order": {"agree": 3, "disagree": 0}, "mean_difference": -0.24, "mean_absolute_difference_as_percent_of_the_mean_size": 3.1, "mean_absolute_difference_in_changes_between_members_as_percent_of_their_mean_size": 0.7}, "ωB97M-V against r²SCAN+rVV10": {"on_each_member's_sign": {"agree": 3, "disagree": 0}, "on_each_pair's_order": {"agree": 3, "disagree": 0}, "mean_difference": 0.153, "mean_absolute_difference_as_percent_of_the_mean_size": 2.0, "mean_absolute_difference_in_changes_between_members_as_percent_of_their_mean_size": 3.6}, "RPBE against r²SCAN+rVV10": {"on_each_member's_sign": {"agree": 3, "disagree": 0}, "on_each_pair's_order": {"agree": 3, "disagree": 0}, "mean_difference": -0.327, "mean_absolute_difference_as_percent_of_the_mean_size": 4.3, "mean_absolute_difference_in_changes_between_members_as_percent_of_their_mean_size": 7.2}}}]}